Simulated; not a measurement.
{"conductor": "CoSi2 (fluorite)", "boundary": "Σ9 (221)[1-10] symmetric tilt boundary", "disorientation_deg": 38.9, "guest": "Si in place of Co", "series": ["The resistance that guests add to the Σ9 (221)[1-10] symmetric tilt boundary of CoSi2 (fluorite)", "The resistance that Si adds to conductors' grain boundaries"], "method": "Landauer transmission at zero bias between two semi-infinite perfect crystals, from plane-wave PAW DFT in our DFT code, in r²SCAN, PBEsol and LAK (the meta-GGA of Lebeda, Aschebrock and Kümmel), all on one structure. The junction's potential comes from a slab of 166 atoms, with about 15 Å or more of each crystal, k-points that span 38 Å or more, a Gaussian smearing of 0.1 eV and no search for lower electronic states. Each crystal's potential comes from a bulk run of its own. The plane waves fade out smoothly around 510 eV in r²SCAN, 390 eV in PBEsol and 570 eV in LAK. The conductance per area, G, is averaged over the electrons' energies at 300 K, with the atoms at rest, and is summed over 446 inequivalent k-points in r²SCAN, which the program refined. With G₁ and G₂ the perfect crystals' ballistic conductances, the specific resistance is 1/G − (1/G₁ + 1/G₂)/2, a formula that takes the arriving electrons' directions to be randomised. 1 fΩ m² is 10⁻¹⁵ Ω m². Those sizes and methods are of the cell with 2.36 guests per nm². The clean boundary has the same cutoffs, in its own repeat.", "structure_found_by": "The clean boundary is flat, ordered and at 0 K. 718 trials on interatomic potentials, ranked by the learned potential PET-MAD, proposed its forms, at the crystal's own composition. r²SCAN relaxed the best in a periodic bicrystal, whose boundaries are about 12 Å apart, and this is the lowest that ended soundly, or the simplest that ties with it. It was then set between two perfect crystals at r²SCAN's lattice, which were held at the offset of that bicrystal's grains, and r²SCAN relaxed the 19 Å between them again, in a slab with about 7 Å or more of each. At 0.79 guests per nm², a learned potential proposed the guest's sites, r²SCAN relaxed 4 of them, and the lowest sound one was taken. Each denser cell starts from that site in a smaller repeat, with no new search, so it needn't be the lowest form at its coverage, and whether it would form wasn't calculated. Every cell was relaxed as a bicrystal with guests at one of its two boundaries, whose grains could part and slide, and then between perfect crystals as the clean one was. The guests are an ordered array, and not a random one. The dilute guest had no moment over 0.1 μB, so no cell has spin.", "tests": "On 15 ordered grain boundaries in 11 conductors, 25 Å of each crystal in the slab changed the resistance by at most 0.5%. Relaxing a region about 10 Å thicker around each of those boundaries changed its resistance by at most 2%. As a second code, SIESTA with TBtrans repeated 200 of our smaller ordered boundaries in PBEsol, on the same structures and by the same formula. Of those, 95 had a guest, and 183 were drawn at random. It gave no result on 2 more. Our DFT code's whole resistance differed from SIESTA's by a median 1.3%, and by at most 20%. In seven null tests, in which the guest was the host's own atom in a shaken supercell, the resistance came within 1.5% of the clean boundary's, and our margin for a real change is twice that. Without the refined run, what the guests add in the main method moved by a median 0.2% of the clean boundary's resistance, and by at most 3%, in 51 cells of 19 cases. A null test at copper's coherent twin was then 3.6% off, so without that run the margin is 7% at a boundary that reflects under a tenth.", "lab_check": "We found no usable measurement of what a known amount of an impurity adds to a boundary's resistance. On elemental metals' clean boundaries this method missed its lab check, as in earlier studies, since real polycrystals resisted up to several times as much.", "the_dilute_site": {"about": "In r²SCAN, PBEsol and RPBE, on r²SCAN's structures, scaled to each method's lattice, at a fixed length and at 0 K. A negative energy favours the boundary over the guest's lowest such site in the bulk. In 20 tests, twice the area moved such an energy by about 0.04 eV on average (3 to 6% of the mean size), and by 0.2 eV at most. The lab check above isn't of these energies.", "sort": "in place of Co", "distance_from_the_boundary's_plane_A": 1.69}, "by_coverage": [{"guests_per_nm2": 0.79, "guests'_spacing_along_their_rows_and_between_those_A": [11.3, 11.2], "doubts": ["Some of these results are doubtful; see the notes after them."], "results": {"r²SCAN": {"specific_resistance_fOhm_m2": 1.85, "conductance_per_fOhm_m2": 0.3252, "perfect_crystal's_ballistic_conductance_per_fOhm_m2": 0.814, "percent_of_channels_reflected": 60.0, "program's_estimate_of_the_k_sum's_error_in_the_conductance_percent": 0.6}, "PBEsol": {"specific_resistance_fOhm_m2": 1.77, "conductance_per_fOhm_m2": 0.3342, "perfect_crystal's_ballistic_conductance_per_fOhm_m2": 0.82, "percent_of_channels_reflected": 59.2, "program's_estimate_of_the_k_sum's_error_in_the_conductance_percent": 0.7}, "LAK": {"specific_resistance_fOhm_m2": 1.9, "conductance_per_fOhm_m2": 0.3187, "perfect_crystal's_ballistic_conductance_per_fOhm_m2": 0.807, "percent_of_channels_reflected": 60.5, "program's_estimate_of_the_k_sum's_error_in_the_conductance_percent": 0.6}}, "clean_boundary's_specific_resistance_fOhm_m2": {"r²SCAN": 1.98, "PBEsol": 1.9, "LAK": 2.05}, "added_resistance_fOhm_m2": {"r²SCAN": -0.14, "PBEsol": -0.12, "LAK": -0.16}, "added_as_percent_of_the_clean": {"r²SCAN": -7, "PBEsol": -6, "LAK": -8}, "agreement": "All 3 methods with a value have it lower the resistance, by 6% to 8%.", "in_r²SCAN": {"guest's_neighbours_within_1.25_times_its_shortest_bonds_A": {"Co": [2.36], "Si": [2.36, 2.36, 2.38, 2.59, 2.59, 2.71, 2.82, 2.82]}, "widening_over_the_clean_boundary_A": 0.03, "grains'_slide_from_the_start_A": 0.05, "largest_change_in_a_distance_under_3.5_A_from_the_start_A": 0.03, "guest's_Bader_charge_e": -0.24}, "notes_on_the_results": {"doubts": ["In r²SCAN and PBEsol and LAK this cell or the clean one lacks the second, refined self-consistent run, so their difference is less sure."]}}, {"guests_per_nm2": 2.36, "guests'_spacing_along_their_rows_and_between_those_A": [3.8, 11.3], "doubts": ["Some of these results are doubtful; see the notes after them."], "results": {"r²SCAN": {"specific_resistance_fOhm_m2": 2.29, "conductance_per_fOhm_m2": 0.2839, "perfect_crystal's_ballistic_conductance_per_fOhm_m2": 0.812, "percent_of_channels_reflected": 65.0, "program's_estimate_of_the_k_sum's_error_in_the_conductance_percent": 0.7}, "PBEsol": {"specific_resistance_fOhm_m2": 2.21, "conductance_per_fOhm_m2": 0.2918, "perfect_crystal's_ballistic_conductance_per_fOhm_m2": 0.819, "percent_of_channels_reflected": 64.4, "program's_estimate_of_the_k_sum's_error_in_the_conductance_percent": 0.7}, "LAK": {"specific_resistance_fOhm_m2": 2.36, "conductance_per_fOhm_m2": 0.2777, "perfect_crystal's_ballistic_conductance_per_fOhm_m2": 0.807, "percent_of_channels_reflected": 65.6, "program's_estimate_of_the_k_sum's_error_in_the_conductance_percent": 0.7}}, "clean_boundary's_specific_resistance_fOhm_m2": {"r²SCAN": 1.98, "PBEsol": 1.9, "LAK": 2.05}, "added_resistance_fOhm_m2": {"r²SCAN": 0.31, "PBEsol": 0.31, "LAK": 0.31}, "added_as_percent_of_the_clean": {"r²SCAN": 16, "PBEsol": 16, "LAK": 15}, "agreement": "All 3 methods with a value have it raise the resistance, by 15% to 16%.", "in_r²SCAN": {"guest's_neighbours_within_1.25_times_its_shortest_bonds_A": {"Si": [2.34, 2.34, 2.37, 2.54, 2.54, 2.83, 2.85, 2.85], "Co": [2.36]}, "widening_over_the_clean_boundary_A": 0.1, "grains'_slide_from_the_start_A": 0.08, "largest_change_in_a_distance_under_3.5_A_from_the_start_A": 0.17, "guest's_Bader_charge_e": -0.12}, "notes_on_the_results": {"doubts": ["In r²SCAN and PBEsol and LAK this cell or the clean one lacks the second, refined self-consistent run, so their difference is less sure."]}}], "the_boundary": {"about": "In r²SCAN, for the clean boundary in the periodic bicrystal. A bond joins unlike atoms within 2.88 Å. An atom is disturbed if its neighbours lie, as a root mean square, over a tenth of the shortest bond from their places in either grain.", "lattice_constants_A": [5.316, 5.316, 5.316], "energy_J_m2": 0.974, "excess_volume_A3_per_A2": 0.09, "repeat's_area_A2": 42.4, "the_boundary's_plane_is": "a glide plane", "disturbed_atoms_per_nm2": 51.9, "net_bonds_missing_per_nm2": 9.4, "shortest_distances_A": {"bicrystal": {"Co–Co": 2.78, "Co–Si": 2.17, "Si–Si": 2.36}, "bulk": {"Co–Co": 3.76, "Co–Si": 2.3, "Si–Si": 2.66}}}, "structure_at_2.36_guests_per_nm2": {"guest's_place_among_the_atoms_between_counted_from_0": 26, "repeat_in_the_plane_A": [[3.7587, 0.0, 0.0], [0.0, 11.276, 0.0]], "lower_crystal": {"fills_the_heights_below_A": 2.923, "vectors_A": [[-3.7587, 0.0, 0.0], [0.0, -11.276, 0.0], [1.8793, 3.1322, 0.8859]], "atoms_A": [["Co", 0.888, 1.877, -0.399], ["Si", 0.888, 1.251, 1.815], ["Si", 0.888, -0.002, 6.245]]}, "atoms_between_A": [["Co", 0.888, 3.139, 3.154], ["Si", 2.767, 1.879, 3.576], ["Si", 0.888, 7.513, 3.584], ["Co", 2.767, 6.262, 4.038], ["Si", 0.888, 5.01, 4.487], ["Si", 2.767, 10.65, 4.479], ["Co", 0.888, 9.384, 4.918], ["Si", 2.767, 8.141, 5.38], ["Si", 0.887, 2.519, 5.357], ["Co", 2.767, 1.269, 5.796], ["Si", 0.887, 0.006, 6.229], ["Si", 2.767, 5.641, 6.223], ["Co", 0.887, 4.4, 6.763], ["Si", 0.887, 8.802, 7.119], ["Si", 2.767, 3.109, 7.117], ["Co", 2.767, 7.497, 7.648], ["Si", 0.887, 6.305, 7.941], ["Si", 2.767, 0.65, 8.012], ["Co", 0.887, 10.671, 8.445], ["Si", 0.887, 3.657, 8.838], ["Si", 2.767, 9.456, 8.904], ["Co", 2.767, 2.544, 9.42], ["Si", 0.887, 1.242, 9.799], ["Si", 2.767, 7.016, 9.801], ["Si", 2.767, 4.289, 10.62], ["Si", 0.887, 10.098, 10.639], ["Si", 0.887, 5.664, 10.834], ["Co", 2.766, 8.826, 11.179], ["Si", 0.887, 7.869, 11.699], ["Si", 2.766, 1.946, 11.773], ["Co", 0.887, 0.648, 11.954], ["Si", 2.766, 10.747, 12.336], ["Si", 2.766, 4.996, 12.877], ["Co", 0.887, 6.232, 13.124], ["Si", 2.766, 7.549, 13.421], ["Si", 0.887, 1.969, 13.684], ["Co", 2.766, 3.11, 14.002], ["Si", 0.887, 4.354, 14.483], ["Si", 2.766, 9.941, 14.574], ["Co", 0.887, 11.19, 14.667], ["Si", 2.766, 1.207, 15.323], ["Si", 0.887, 6.8, 15.351], ["Co", 2.766, 8.06, 15.679], ["Si", 0.887, 9.331, 16.166], ["Si", 2.766, 3.695, 16.239], ["Co", 0.887, 4.933, 16.674], ["Si", 0.887, 0.529, 17.003], ["Si", 2.766, 6.2, 17.087], ["Co", 2.766, 1.769, 17.497], ["Si", 2.766, 8.677, 17.937], ["Si", 0.887, 3.031, 17.977], ["Co", 0.887, 9.944, 18.357], ["Si", 2.766, 11.189, 18.85], ["Si", 0.887, 5.566, 18.871], ["Co", 2.766, 6.826, 19.294], ["Si", 0.887, 8.08, 19.726], ["Si", 2.766, 2.413, 19.721], ["Co", 0.887, 3.675, 20.181], ["Si", 2.766, 4.931, 20.614], ["Si", 0.887, 10.561, 20.597], ["Co", 2.766, 0.537, 21.062], ["Si", 0.887, 1.79, 21.497], ["Si", 2.766, 7.436, 21.511], ["Co", 0.887, 8.688, 21.947]], "upper_crystal": {"fills_the_heights_above_A": 22.169, "vectors_A": [[3.7587, 0.0, 0.0], [0.0, 11.276, 0.0], [-1.8793, -3.1322, 0.8859]], "atoms_A": [["Co", 2.766, 9.31, 12.202], ["Si", 2.766, 9.936, 14.417], ["Si", 2.766, 11.189, 18.847]]}}, "run_times": ["r²SCAN relaxation between two leads, in our DFT code (112 atoms): 14 s on one H200.", "r²SCAN relaxation of a bicrystal and its third vector, in our DFT code, 4 runs (84 to 252 atoms): 21 to 321 s each on 32 vCPUs (AMD EPYC, Intel Xeon).", "r²SCAN relaxation between two leads, in our DFT code, 2 runs (112 to 336 atoms): 138 to 1,187 s each on 32 vCPUs (AMD EPYC, AMD EPYC 9755).", "r²SCAN transmission in our DFT code (498 atoms): 534 s on one H100.", "PBEsol transmission in our DFT code (498 atoms): 389 s on one H100.", "LAK transmission in our DFT code (498 atoms): 1,631 s on one H100.", "r²SCAN transmission in our DFT code, 2 runs (166 atoms): 601 to 2,842 s each on 32 vCPUs (AMD EPYC, AMD EPYC 9755).", "PBEsol transmission in our DFT code, 2 runs (166 atoms): 868 to 2,248 s each on 32 vCPUs (AMD EPYC 9755).", "LAK transmission in our DFT code, 2 runs (166 atoms): 1,229 to 2,860 s each on 32 vCPUs (AMD EPYC 9755, Intel Xeon)."]}